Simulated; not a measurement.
{"step": "Ti(NH2)Cl3* + H* → Ti(NH2)Cl2* + HCl*", "face": "TiN(100)", "about": "Part of a network of reactions for the thermal atomic layer deposition of TiN on itself. The slab was cut from the crystal at rev-vdW-DF2's lattice (a = 4.230 Å), and is 6.4 Å thick, with its lowest 50% of atoms held and N and Ti outermost. In rev-vdW-DF2 it had the lowest surface energy of 6 endings with the film's own formula, of 6 low-index faces that aren't polar, each in its smallest cell. In rev-vdW-DF2's tests of this slab with Cl, CO and an adatom, a finer k-mesh than the energies' moved an energy of adsorption by up to 0.03 eV (1.4%), a wider cell (where the site was the same) by 0.010 eV (0.5%), and more held layers by 0.12 eV (6.2%), where the percentages are of those energies' mean size. Its low work function can bring the program's warning of density in the vacuum, but 7.5 Å more vacuum moved the energies of NH₃, NH₂ and Br by under 0.001 eV (0.1% of their binding). Vibrations are taken on a rigid slab, so by the reduced mass the stretch of a bond to one of its N, other than H's, can be a quarter or more too low.", "method": "Plane-wave PAW DFT in our DFT code. rev-vdW-DF2 made the structures and vibrations, from starts that learned potentials proposed, and r²SCAN+rVV10, optB88-vdW and RPBE are single points on those structures. optB88-vdW is close kin to rev-vdW-DF2, so their agreement shows little, and RPBE has no dispersion, so it binds large fragments too weakly. A star marks what is adsorbed. Each fragment is alone in its cell on a clean face, where a film that grows is crowded and rough. Energies are electronic, with no zero-point energy unless they say so. The slab is Ti48N48, with its lowest 48 atoms held, in a cell of 1.07 nm² by 22.5 Å, with a dipole correction. Its k-mesh is 2×2 shifted for structures and 3×3 for energies, which are extrapolated from a Gaussian smearing of 0.2 eV. Each energy had a search for lower electronic states. rev-vdW-DF2's also tested for a magnet, and the other methods have spin only where it found one. Wavenumbers are with the slab held still, so by the reduced mass the stretch of a bond to one of its atoms is too low, by up to about half where that atom is much the lighter. Reactants and products are each at their lowest found, and apart, from runs that aren't among those timed here. Atoms count as bonded within 1.22 times the sum of their covalent radii plus 0.1 Å, and hollows of different stacking aren't told apart.", "search": "The learned potential PET-MAD began 36 scans and 80 guesses with the bonds half made, and refined the lowest. DFT tried 1 of the lowest paths, and a lower one may exist. Moves between sites and conformers are taken to be faster than the step. One calculator jumped between all these structures, which is the likely cause of any warning on its trajectory's energy.", "known_errors": ["Against 15 barriers of small molecules on Ru, Rh, Ir and NiAl, derived from measurements (three are those of functionals that match molecular beams, one of them RPBE), the mean absolute error was 0.41 eV (46% of the mean size) in rev-vdW-DF2, 0.50 (55%) in r²SCAN+rVV10, 0.35 (39%) in optB88-vdW and 0.16 (18%) in RPBE. On average rev-vdW-DF2 put the 7 from the gas 0.56 eV (77%) too low, the 5 splittings on the surface 0.29 eV (31%) too low and the 3 recombinations 0.28 eV (22%) too high. In rev-vdW-DF2, 29 differences between them of over 0.2 eV (0.87 on average) were 58% off, and 86% had the right sign. So rev-vdW-DF2 missed our pass mark (0.2 eV and 25%, with differences under 50% off and 85% right in sign). RPBE met it. Trends between faces are barely tested. No measured case had a halogen, a precursor or a large ligand, or was on Mo or a silicide.", "In all 26 whole reactions that were checked against tabulated enthalpies (of metal halides, carbonyls and RuO₄), all four methods put the way from the gaseous precursor to the film too far uphill, by a mean 1.6 to 1.9 eV a molecule (47% to 57% of the mean size). Their spread doesn't show this error, and how it's shared among the steps is unknown.", "A random 162 steps were searched again on PET-MAD alone, about three times as hard and from another seed. In rev-vdW-DF2 its top was over 0.1 eV lower (about 14% of a typical barrier) in 24, and that much higher in 11. Only 10 of the lower ones were converged saddles that lead to the products, and those were at most 0.5 eV lower.", "As a test of the program alone, VASP made r²SCAN+rVV10 single points on the same structures for 1099 steps of smaller fragments without spin. Its barriers differed from our DFT code's by a mean 0.004 eV (0.6% of their mean size), and by at most 0.03."], "outcome": "On the lowest proposed path DFT couldn't converge this step's saddle, so the barrier is only an estimate, which may be too high or too low. The top is no stationary point: DFT relaxed it with its reacting coordinates held where PET-MAD's path was highest, and with springs on any other bond within the adsorbate that was about to part. ", "in_rev-vdW-DF2": {"apart": {"Ti(NH2)Cl3*": "Ti to 1 N and 4 Ti; Cl to 1 Ti (×3); N to 1 Ti", "H*": "H to 1 Ti", "Ti(NH2)Cl2*": "Ti to 1 N and 4 Ti; Cl to 1 Ti (×2); N to 1 Ti"}, "at_the_top": {"bonds_to_the_slab_Å": {"Ti1–N(s)": [1.92], "Ti1–Ti(s)": [2.8, 2.94, 3.0, 3.22], "Cl2–Ti(s)": [2.6], "Cl3–Ti(s)": [2.64], "Cl4–Ti(s)": [2.88], "N5–Ti(s)": [2.21]}, "own_bonds_Å": {"Ti1–Cl2": 2.35, "Ti1–Cl3": 2.33, "Ti1–N5": 2.04, "N5–H6": 1.02, "N5–H7": 1.03, "Cl4–H8": 1.33}, "bader_charge_e": -0.44, "bader_charges_e": {"Ti1": 1.59, "Cl2": -0.67, "Cl3": -0.69, "Cl4": -0.44, "N5": -1.28, "H6": 0.35, "H7": 0.35, "H8": 0.33}, "work_function_eV": {"clean": 3.17, "with_it": 3.87}, "d_band_centre_of_the_bonded_atoms_when_clean_eV": 0.79, "moment_of_the_cell_μB": 0.84, "largest_move_of_a_slab_atom_Å": 0.17, "wavenumbers_cm-1": "55i 41i 74 85 89 91 129 146 156 194 275 301 307 324 372 515 524 602 631 662 1490 2141 3353 3439", "structure_Å": "Ti1 0.00 0.00 1.95; Cl2 -0.53 2.21 2.54; Cl3 2.25 -0.06 2.57; Cl4 -1.41 -4.21 2.66; N5 -1.92 -0.65 2.21; H6 -2.15 -1.54 2.64; H7 -2.52 0.06 2.65; H8 -1.50 -3.38 1.63; Ti(s) 2.21 0.18 -0.06; Ti(s) -2.10 -0.66 0.00; Ti(s) 0.51 -2.41 -0.13; Ti(s) -0.38 1.93 -0.04; N(s) 0.06 -0.24 0.05; Ti(s) -1.20 -4.86 -0.14"}}, "notes": ["HCl* has no energy, as it relaxed to Cl* + H*."], "doubts": ["Some of these results are doubtful; see the notes after them."], "notes_on_the_results": {"doubts": ["No minimum was found for HCl on this face, so the barrier leaves out the products. With HCl as a gas they lie 2.49 eV above the reactants in rev-vdW-DF2, and 0.38 eV above this top, so freeing it takes at least that much more."]}, "run_times": ["a search for a fragment's poses with the learned potential PET-MAD (103 atoms): 411 s on 16 vCPUs (AMD EPYC).", "a search for a step's saddles with the learned potential PET-MAD (104 atoms): 2,946 s on 16 vCPUs (Intel Xeon).", "rev-vdW-DF2 search for a saddle and its ends in our DFT code, with the learned potential PET-MAD choosing the steps (104 atoms): 463 s on 16 vCPUs (AMD EPYC).", "rev-vdW-DF2 relaxation of a slab in our DFT code (96 atoms): 72 s on 16 vCPUs (Intel Xeon).", "rev-vdW-DF2 single point on a slab in our DFT code, with a search for lower electronic states, 2 runs (96 atoms): 50 to 317 s each on 16 vCPUs (AMD EPYC, Intel Xeon).", "r²SCAN+rVV10 single point on a slab in our DFT code, with a search for lower electronic states (96 atoms): 131 s on 16 vCPUs (AMD EPYC).", "optB88-vdW single point on a slab in our DFT code, with a search for lower electronic states (96 atoms): 105 s on 16 vCPUs (Intel Xeon).", "RPBE single point on a slab in our DFT code, with a search for lower electronic states (96 atoms): 47 s on 16 vCPUs (Intel Xeon).", "rev-vdW-DF2 single point on a slab in our DFT code, with a search for lower electronic states (104 atoms): 476 s on 32 vCPUs (Intel Xeon).", "r²SCAN+rVV10 single point on a slab in our DFT code, with a search for lower electronic states (104 atoms): 426 s on 32 vCPUs (Intel Xeon).", "optB88-vdW single point on a slab in our DFT code, with a search for lower electronic states (104 atoms): 269 s on 32 vCPUs (Intel Xeon).", "RPBE single point on a slab in our DFT code, with a search for lower electronic states (104 atoms): 364 s on 32 vCPUs (Intel Xeon).", "rev-vdW-DF2 force constants of an adsorbate by finite differences in our DFT code, 2 runs (104 atoms): 507 to 1,073 s each on 16 vCPUs (AMD EPYC, Intel Xeon)."]}